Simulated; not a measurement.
{"formula": "La2CoCuAu", "space_group": "Cmcm", "property": "magnetic ordering temperature, exchange couplings and magnons", "method": {"name": "r²SCAN linear response, with a classical Monte Carlo", "program": "The DFT code and UppASD 6.0.2"}, "notes": ["These values belong to the calculated collinear order, which may well not be the real one, and another order would have others.", "The spins are turned slightly, with all the electrons free to relax, and the energy is mapped on E = −Σ J e·e over pairs of unit vectors, so a positive J favours parallel spins.", "The Curie–Weiss temperature is much rougher than an ordering temperature, and can have the wrong sign where couplings compete.", "A coupling's neighbours are the number of such pairs that an atom of its first site has, on average.", "The values leave out spin–orbit coupling.", "The remaining notes are on the crystal's structure and ground state.", "r²SCAN puts the magnetic metals Cr, Fe and Co too low in energy beside many of their compounds, so one that has been made can seem unstable, most of all where that element is among its competing phases.", "r²SCAN can give a metal moments that are too large, or that the real one lacks, and can choose the wrong order."], "caution": "Some of these results are doubtful; see the notes after them.", "structure": {"cell": {"a": 7.989, "b": 13.891, "c": 4.357}, "sites": [["La", "8g", 0.2436, 0.119, 0.25], ["Co", "4c", 0, 0.9707, 0.25], ["Cu", "4c", 0, 0.797, 0.25], ["Au", "4c", 0, 0.3128, 0.25]], "relaxed_in": "r²SCAN", "starting_structure": "a calculated one from the Alexandria database"}, "values": {"curie_temperature_K": null, "mean_field_temperature_K": 1220, "curie_weiss_temperature_K": 1220, "model_keeps_the_order": true, "magnon_bandwidth_meV": 1100, "mean_spins_with_what_they_induce_μB": {"Co": 1.04}, "chief_couplings": [{"pair": "Co–Co", "distance_Å": 2.33, "neighbours": 2, "J_meV": 140.2}, {"pair": "Co–Co", "distance_Å": 4.36, "neighbours": 2, "J_meV": 13.5}, {"pair": "Co–Co", "distance_Å": 7.64, "neighbours": 4, "J_meV": 1.1}]}, "ground_state": {"method": "r²SCAN", "program": "dft", "energy_above_hull_meV_per_atom": 83, "magnetic_order": "ferromagnetic", "kind_of_order_is_decided_in_this_method": false}, "notes_on_the_results": {"notes": ["In this calculation it is a metal. The moment on La (0.16 μB) counts as induced, and not as a spin. Induced moments are by Hirshfeld's partitioning.", "All of one atom's couplings add up to: Co +315 meV. The model fades them out between 12 and 24 Å, and each sum is of the faded ones, though the chief couplings are given whole.", "In the model this order is stable against every small turn, so no spiral, canting or other order lies lower.", "In a classical Monte Carlo (UppASD) it orders at 277 K, against 1220 K in mean field. Its couplings of over a twentieth of the strongest join the spins only into chains. The Monte Carlo's figure then rests on what little holds the order together, and on the shape of the sample that was simulated, so it isn't given as a value. Whether and where the real crystal orders would also depend on quantum fluctuations and on the anisotropy, which is left out.", "The magnons are from linear spin-wave theory without anisotropy, and the long waves' energy doesn't go as the square of their wavevector, so no stiffness is given for them. The higher magnons would be broadened by the electrons' spin flips. The model holds these small moments at a fixed size, so its magnons may be far off.", "The response is on a k-mesh of 440 points, with a smearing of 0.1 eV.", "A metal's distant couplings converge slowly. In our test on 142 metals of up to 16 atoms, by the force theorem, a k-mesh 1.5 times as fine, with the couplings faded out by 36 Å, changed the mean-field temperature by a median 1%. It changed those stiffnesses and magnon speeds that we would give as values by a median 3%, and one in ten by over 14%, and it reversed the order's stability against small turns in 9 of the metals.", "The remaining notes are on the crystal's structure and ground state.", "The crystal's relaxation moved far from the starting structure.", "The crystal's relaxation began in space group P2_1/m with 10 atoms in the primitive cell, and ended within 0.03 Å of the higher symmetry of space group Cmcm.", "The magnetic order is undecided, since the lowest states are too close to rank with confidence."]}, "run_times": {"this_property": ["r²SCAN single point (10 atoms, 64 k-points, spin-polarised, light settings): 12 s on 4 vCPUs (AMD EPYC).", "r²SCAN single point with exchange couplings (10 atoms, 440 k-points, spin-polarised): 8.2 min on 16 vCPUs (Intel Xeon).", "UppASD, classical Heisenberg Monte Carlo temperature scan with the model's ground state and spin waves (2 spins and 484 couplings per cell, supercells of some thousands of spins): 3.8 min on 2 vCPUs (AMD EPYC).", "Together these used 2.3 vCPU-hours."]}}